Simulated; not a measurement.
{"formula": "OsSi", "space_group": "P2_13", "property": "relaxed structure and ground state", "method": {"name": "PBE", "program": "dft", "in_general": "The crystal is relaxed with density functional theory in a plane-wave PAW code, using PBE, a GGA functional, with spin. DFT starts from a learned potential's guess (PET-MAD or PET-OMat) where that lies near the starting structure, and from the starting structure too where the guess goes far. A few collinear magnetic orders are tried wherever a moment survives, and the relaxation keeps the starting symmetry unless such an order lowers it. All this is at 0 K, for perfectly ordered crystals, without zero-point energy, spin–orbit coupling, a Hubbard U or long-range dispersion forces."}, "values": {"volume_Å3_per_atom": 13.73, "density_g_per_cm3": 13.2, "formation_energy_eV_per_atom": -0.348, "band_gap_eV": 0.5, "least_direct_gap_eV": 0.56, "magnetic_order": "none"}, "structure": {"cell": {"a": 4.789}, "sites": [["Os", "4a", 0.1268, 0.1268, 0.1268], ["Si", "4a", 0.4144, 0.4144, 0.4144]], "relaxed_in": "PBE", "starting_structure": "a measured one from the Crystallography Open Database", "before_relaxation": {"space_group": "P2_13", "cell": {"a": 4.729}, "sites": [["Os", "4a", 0.11, 0.11, 0.11], ["Si", "4a", 0.41, 0.41, 0.41]]}}, "measured": ["Measured at an unlisted temperature: a = 4.729 Å (Korst et al., Journal of Physical Chemistry 61, 1541, 1957; COD 1527671). The relaxed volume is 3.9% larger. In the measured cell, the relaxed fractional coordinates put every atom within 0.14 Å of its measured place."], "notes_on_the_results": {"notes": ["Relaxed OsSi: space group P2_13, 8 atoms in the primitive cell, 13.73 Å³ per atom, 13.20 g/cm³", "Neighbours: Os has 7 Si (1 at 2.39, 3 at 2.43 and 3 at 2.79 Å) and 6 Os at 2.93 Å. Si has 7 Os (1 at 2.39, 3 at 2.43 and 3 at 2.79 Å). The shortest Si–Si distance is 2.98 Å.", "Formation energy: −0.348 eV per atom, from hcp Os (space group P6_3/mmc) and Si (space group Fd-3m).", "Magnetism: no moments survive from a start with parallel spins.", "Band gap (PBE): 0.50 eV, indirect, from a point near k = (0.28, 0, 0) to a point near k = (0.39, 0.08, 0). At their nearest, the two edges' k-points lie 0.17 Å⁻¹ apart. The least direct gap is 0.56 eV, at a point near k = (0.33, 0.04, 0). Here k is in the reciprocal axes of the conventional cell."]}, "run_times": {"this_calculation": ["PBE single point, 2 runs (8 atoms): 5 s (432 k-points) and 8 s (5×5×5 k-mesh, spin-polarised) on 4 vCPUs (Intel Xeon).", "PBE relaxation (8 atoms, 250 k-points, 6 steps): 15 s on 4 vCPUs (AMD EPYC).", "PBE single point with band energies, 3 runs (8 atoms, 250 k-points): from 3 s (bands at 20 k-points) to 12 s (bands at 71 k-points) on 4 vCPUs, summing to 19 s.", "Together these used 3.1 vCPU-minutes."]}}